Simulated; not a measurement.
{"material": "amorphous Si₀.₇Hf₀.₃O₂ on Ga₂AsP", "family": "amorphous insulators on silicon, germanium and other cubic channels", "design": {"channel": "Ga2AsP", "host": "Si", "guest": "Hf", "share": 0.3, "nitrogen": 0}, "what": "one cell of amorphous Si₀.₇Hf₀.₃O₂", "formula": "Hf11O74Si26", "method": "Quenched from the melt with the learned potential PET-MAD, which also gave the vibrations, and relaxed with its cell in r²SCAN (our DFT code). The gap with vibrations is from one snapshot, so its difference from the gap at rest is noisy. A gap is at Γ. It passes over one filled level for every 20 anions, and up to as many empty ones that are spread over fewer than ten atoms. The optical permittivity is from r²SCAN in VASP.", "check_against_measurements": {"summary": "This method failed its check, against internal photoemission from one group on 12 channels and photoemission from seven groups on silicon. Between channels, a change in the insulator's conduction edge over the channel's valence edge was 0.68 eV off (root mean square), where 0.5 was allowed and predicting no change gives 0.70. A change of insulator was 0.69 eV off for electrons, against 0.64, and 0.87 for holes, against 0.92. Without silica, both were about twice as far off as predicting no change. Against internal photoemission, the conduction edges of insulators other than silica lay 0.5 eV too low on silicon, on average, and 0.5 eV too high on germanium. Barriers for holes were 0.7 eV too high on average, and Al₂O₃'s and HfO₂'s on silicon 0.9 to 2.3 eV too high. Nine of the alloy channels weren't compared, SiGe among them. The channel's gap, which the barrier for electrons subtracts, is unchecked, as are the density, the permittivity and the bonds.", "properties": {}}, "caveats": ["By our own rule, a cell is partly crystallised if its cations' strongest Bragg peak is over half a perfect crystal's. Glassy ones have 0.15 to 0.4 of it, and some lie between.", "The hybrid's gaps of these glasses can miss those of real films by about 2 eV either way. Silica's is 9.9 eV against a measured 8.9 (Afanas'ev and Stesmans, 2000)."], "quench_ps": 13.8, "partly_crystallised": false, "density_g_cm3": 3.914, "optical_permittivity_zz": 2.563, "gap_ev": {"r2scan": 5.406, "hse06": 6.572, "dielectric_dependent_pbe0": 8.76, "dielectric_dependent_pbe0_with_vibrations": 8.235}, "cations": {"Hf": {"anions_around": 5.364, "median_bond_angstrom": 2.063}, "Si": {"anions_around": 4.0, "median_bond_angstrom": 1.621}}, "largest_force_left_ev_angstrom": 0.02, "structure_from_learned_potential": {"lattice_angstrom": [[11.865, 0.0, 0.0], [0.0, 11.865, 0.0], [0.0, 0.0, 11.865]], "sites_fractional": [["O", 0.6173, 0.6452, 0.8195], ["Hf", 0.7014, 0.5343, 0.3818], ["O", 0.898, 0.8904, 0.2801], ["O", 0.3797, 0.8886, 0.056], ["Hf", 0.878, 0.6992, 0.9406], ["O", 0.6672, 0.4372, 0.9064], ["Hf", 0.377, 0.1035, 0.3406], ["O", 0.5494, 0.8498, 0.8407], ["O", 0.1396, 0.8946, 0.3411], ["Si", 0.2104, 0.1859, 0.6751], ["O", 0.8838, 0.2556, 0.3029], ["O", 0.5977, 0.2546, 0.8052], ["O", 0.4727, 0.1676, 0.21], ["Si", 0.2181, 0.2219, 0.0922], ["O", 0.9712, 0.3466, 0.9865], ["O", 0.5774, 0.2709, 0.0346], ["O", 0.4198, 0.0293, 0.8982], ["Si", 0.7941, 0.1988, 0.2175], ["Hf", 0.1702, 0.7374, 0.3155], ["O", 0.3108, 0.2471, 0.7397], ["O", 0.5948, 0.4479, 0.4735], ["Hf", 0.9381, 0.8414, 0.712], ["Si", 0.9112, 0.5614, 0.6951], ["O", 0.7803, 0.7984, 0.824], ["Si", 0.7602, 0.5862, 0.144], ["O", 0.5212, 0.8127, 0.4614], ["O", 0.0311, 0.7113, 0.2344], ["O", 0.2752, 0.3065, 0.182], ["Hf", 0.0534, 0.9332, 0.9678], ["Si", 0.9651, 0.4625, 0.0624], ["O", 0.6935, 0.883, 0.3436], ["O", 0.6775, 0.2691, 0.2253], ["O", 0.1932, 0.2465, 0.5526], ["O", 0.3011, 0.7407, 0.2125], ["O", 0.3007, 0.4665, 0.3433], ["Si", 0.6797, 0.1575, 0.7559], ["O", 0.2342, 0.5038, 0.8243], ["Si", 0.7964, 0.9685, 0.3289], ["O", 0.0686, 0.8322, 0.6142], ["Si", 0.3237, 0.9825, 0.6081], ["O", 0.6574, 0.5475, 0.2224], ["Si", 0.382, 0.8464, 0.1848], ["Si", 0.3231, 0.9938, 0.9879], ["O", 0.9762, 0.5746, 0.9896], ["O", 0.0859, 0.2284, 0.7292], ["O", 0.0304, 0.5586, 0.7626], ["O", 0.8197, 0.6871, 0.2189], ["Si", 0.3586, 0.3626, 0.2735], ["Si", 0.5576, 0.8882, 0.3526], ["O", 0.1609, 0.455, 0.6196], ["O", 0.2038, 0.1113, 0.293], ["O", 0.6174, 0.4683, 0.6912], ["O", 0.5055, 0.8303, 0.2382], ["Si", 0.1788, 0.9871, 0.2475], ["O", 0.6917, 0.6722, 0.4674], ["O", 0.4063, 0.4316, 0.5898], ["O", 0.813, 0.5497, 0.794], ["O", 0.855, 0.1997, 0.0951], ["O", 0.3437, 0.0565, 0.4986], ["O", 0.8581, 0.4896, 0.3808], ["O", 0.2087, 0.6712, 0.6856], ["O", 0.0761, 0.3745, 0.4288], ["O", 0.9949, 0.1161, 0.947], ["Si", 0.1833, 0.7643, 0.5884], ["O", 0.9208, 0.19, 0.5891], ["O", 0.2106, 0.9444, 0.9275], ["Si", 0.551, 0.2691, 0.1702], ["Si", 0.5912, 0.7277, 0.5407], ["Si", 0.9766, 0.2185, 0.0382], ["O", 0.3637, 0.2765, 0.386], ["O", 0.8437, 0.4732, 0.1333], ["O", 0.6443, 0.7914, 0.6494], ["O", 0.0036, 0.7893, 0.8661], ["O", 0.286, 0.1046, 0.0625], ["O", 0.517, 0.0138, 0.3655], ["Hf", 0.0272, 0.3309, 0.582], ["Si", 0.6758, 0.5241, 0.8021], ["Si", 0.5027, 0.9737, 0.8046], ["Si", 0.5302, 0.4909, 0.5856], ["O", 0.7431, 0.6416, 0.0224], ["O", 0.1787, 0.6907, 0.4729], ["O", 0.5078, 0.6266, 0.5815], ["O", 0.3209, 0.9546, 0.2477], ["O", 0.0165, 0.9756, 0.8013], ["O", 0.8027, 0.1735, 0.8131], ["O", 0.4551, 0.3938, 0.9036], ["O", 0.8956, 0.6864, 0.6473], ["O", 0.222, 0.0514, 0.6762], ["O", 0.6194, 0.0419, 0.7915], ["Si", 0.1602, 0.5507, 0.7226], ["Hf", 0.3046, 0.3609, 0.8582], ["Hf", 0.2774, 0.3901, 0.494], ["Si", 0.8212, 0.0926, 0.5687], ["O", 0.2845, 0.8547, 0.5834], ["O", 0.7691, 0.0673, 0.2407], ["O", 0.9141, 0.4476, 0.6193], ["O", 0.1097, 0.9606, 0.132], ["O", 0.4812, 0.3818, 0.2156], ["O", 0.7047, 0.148, 0.6178], ["Si", 0.6484, 0.7738, 0.7854], ["Hf", 0.9675, 0.3975, 0.305], ["O", 0.9252, 0.8163, 0.0654], ["O", 0.0498, 0.4485, 0.1686], ["Hf", 0.9539, 0.1223, 0.7717], ["O", 0.2183, 0.2907, 0.9747], ["Si", 0.9186, 0.78, 0.2016], ["Si", 0.5765, 0.3349, 0.9148], ["O", 0.0839, 0.2072, 0.1226], ["O", 0.4346, 0.9733, 0.6872], ["O", 0.8223, 0.0344, 0.4474], ["O", 0.8656, 0.999, 0.661]]}, "structure_after_r2scan": {"lattice_angstrom": [[11.703, 0.108, 0.053], [0.108, 11.78, -0.296], [0.053, -0.296, 11.943]], "sites_fractional": [["O", 0.6104, 0.6502, 0.814], ["Hf", 0.6998, 0.5267, 0.3704], ["O", 0.9073, 0.8896, 0.2803], ["O", 0.3921, 0.8918, 0.0505], ["Hf", 0.8762, 0.6955, 0.9367], ["O", 0.6579, 0.4488, 0.9067], ["Hf", 0.3784, 0.1038, 0.3406], ["O", 0.5448, 0.8553, 0.8357], ["O", 0.1489, 0.8897, 0.3372], ["Si", 0.2182, 0.1922, 0.6799], ["O", 0.8873, 0.2452, 0.3104], ["O", 0.5978, 0.259, 0.8138], ["O", 0.474, 0.1682, 0.2078], ["Si", 0.2128, 0.2242, 0.0925], ["O", 0.9589, 0.3377, 0.986], ["O", 0.5881, 0.2791, 0.0416], ["O", 0.4152, 0.0355, 0.8942], ["Si", 0.7931, 0.1926, 0.2259], ["Hf", 0.1819, 0.7309, 0.3085], ["O", 0.3165, 0.2562, 0.7481], ["O", 0.5963, 0.445, 0.4673], ["Hf", 0.9359, 0.8384, 0.7114], ["Si", 0.9067, 0.5605, 0.6933], ["O", 0.7782, 0.7994, 0.8225], ["Si", 0.7495, 0.5976, 0.1379], ["O", 0.5237, 0.8129, 0.4572], ["O", 0.0425, 0.7077, 0.2269], ["O", 0.2706, 0.3089, 0.1845], ["Hf", 0.0542, 0.9284, 0.9673], ["Si", 0.9472, 0.4591, 0.0604], ["O", 0.6997, 0.8765, 0.3444], ["O", 0.6775, 0.2707, 0.2369], ["O", 0.2027, 0.2474, 0.5587], ["O", 0.3086, 0.7404, 0.1984], ["O", 0.2948, 0.472, 0.347], ["Si", 0.6829, 0.1599, 0.7628], ["O", 0.2303, 0.5137, 0.83], ["Si", 0.8, 0.9649, 0.331], ["O", 0.0655, 0.8259, 0.6085], ["Si", 0.3277, 0.9821, 0.6045], ["O", 0.6468, 0.5668, 0.2206], ["Si", 0.3898, 0.846, 0.1758], ["Si", 0.3253, 0.9922, 0.9858], ["O", 0.9688, 0.5679, 0.9889], ["O", 0.0897, 0.2333, 0.7341], ["O", 0.024, 0.5663, 0.7656], ["O", 0.8271, 0.6863, 0.2142], ["Si", 0.3555, 0.3649, 0.2763], ["Si", 0.562, 0.8855, 0.3502], ["O", 0.1568, 0.4551, 0.6265], ["O", 0.2012, 0.1109, 0.2989], ["O", 0.6138, 0.4665, 0.6874], ["O", 0.5122, 0.8279, 0.2332], ["Si", 0.1795, 0.9852, 0.2476], ["O", 0.6947, 0.6653, 0.4623], ["O", 0.4045, 0.4369, 0.5865], ["O", 0.8082, 0.5506, 0.7932], ["O", 0.85, 0.1926, 0.1018], ["O", 0.343, 0.0494, 0.4935], ["O", 0.8604, 0.4808, 0.3704], ["O", 0.2076, 0.6711, 0.6821], ["O", 0.0836, 0.3683, 0.4345], ["O", 0.9969, 0.1101, 0.9506], ["Si", 0.1861, 0.7609, 0.5843], ["O", 0.9265, 0.1841, 0.5948], ["O", 0.2141, 0.9349, 0.9277], ["Si", 0.5531, 0.2703, 0.1742], ["Si", 0.5928, 0.7276, 0.5357], ["Si", 0.9705, 0.2147, 0.0422], ["O", 0.3611, 0.2797, 0.3845], ["O", 0.8181, 0.4747, 0.1139], ["O", 0.6461, 0.7924, 0.6459], ["O", 0.0006, 0.7866, 0.8633], ["O", 0.2818, 0.1047, 0.0628], ["O", 0.5222, 0.0145, 0.3627], ["Hf", 0.0304, 0.3244, 0.5857], ["Si", 0.6688, 0.5262, 0.7996], ["Si", 0.503, 0.9799, 0.8003], ["Si", 0.5305, 0.4922, 0.5805], ["O", 0.7352, 0.6597, 0.0218], ["O", 0.1892, 0.6871, 0.4658], ["O", 0.5085, 0.6293, 0.5771], ["O", 0.3252, 0.9564, 0.2414], ["O", 0.0208, 0.9705, 0.8009], ["O", 0.8079, 0.1744, 0.8185], ["O", 0.4475, 0.3945, 0.9253], ["O", 0.8895, 0.6819, 0.643], ["O", 0.2283, 0.0566, 0.6783], ["O", 0.6229, 0.0447, 0.7952], ["Si", 0.1571, 0.5564, 0.7276], ["Hf", 0.2977, 0.3698, 0.8707], ["Hf", 0.2718, 0.3963, 0.495], ["Si", 0.824, 0.09, 0.5739], ["O", 0.2868, 0.8527, 0.5866], ["O", 0.7657, 0.0621, 0.2468], ["O", 0.9125, 0.4424, 0.6187], ["O", 0.1102, 0.9593, 0.1326], ["O", 0.4799, 0.3851, 0.2211], ["O", 0.7064, 0.1497, 0.6252], ["Si", 0.6466, 0.7762, 0.7809], ["Hf", 0.9779, 0.3828, 0.3079], ["O", 0.931, 0.813, 0.0644], ["O", 0.0294, 0.4471, 0.168], ["Hf", 0.9616, 0.1201, 0.7746], ["O", 0.2094, 0.2918, 0.9781], ["Si", 0.9274, 0.7769, 0.1974], ["Si", 0.5752, 0.3419, 0.9251], ["O", 0.0775, 0.2122, 0.1288], ["O", 0.4424, 0.9799, 0.6799], ["O", 0.8247, 0.0322, 0.4507], ["O", 0.8675, 0.9967, 0.6629]]}, "run_times": ["r²SCAN and HSE06 on the channel's crystal in our DFT code (8 atoms): 49 s on 16 vCPUs (AMD EPYC).", "melt, quench and vibrations of the glass with PET-MAD, 6 runs (111 atoms): 2,100 to 2,562 s each on 4 vCPUs (AMD EPYC).", "r²SCAN relaxation of the glass in our DFT code, 6 runs (111 atoms): 136 to 384 s each on 16 vCPUs (AMD EPYC, Intel Xeon).", "levels of the glass in our DFT code, once with HSE06 and twice with dielectric-dependent PBE0, 6 runs (111 atoms): 381 to 595 s each on 16 vCPUs (AMD EPYC, Intel Xeon).", "melt and quench of the insulator on the channel with PET-MAD, 10 runs (232 atoms): 593 to 1,825 s each on 16 vCPUs (AMD EPYC, Intel Xeon).", "r²SCAN relaxation of the stack in our DFT code, 10 runs (232 atoms): 193 to 755 s each on 16 vCPUs (AMD EPYC, Intel Xeon)."]}